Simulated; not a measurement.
{"formula": "SrCa8Pd6", "space_group": "R-3", "property": "optical response and colour of a metal", "method": {"name": "r²SCAN", "program": "dft", "known_error": "In our tests on 21 metals, its reflectance near 633 nm missed the measured one by 4 percentage points in the median, but by 19 to 28 in copper, TiN and AuAl₂, and in an earlier test by 38 in VN."}, "notes": ["The spectrum is that of independent particles, without local fields or spin–orbit coupling. The free electrons' damping isn't calculated, but taken as 0.1 eV. The transitions between bands are smeared by 0.1 eV, and their lifetimes, which would smooth peaks and dips, are left out.", "A reflectance is a flat surface's at normal incidence, and the colour is that of its mirror reflection in daylight. They and ε are means over polarisations. The film is free-standing and has that mean ε, and the sunlight is AM1.5G. The sphere is far smaller than the wavelength, and a value for a range is a mean over photon energy.", "The lowest plasmon is taken as the first energy at which ε₁ rises through zero with an ε₂ under 2, or under 5 if that zero is sharp. The strongest peak of energy loss can lie far higher. Over 8 eV ε₁ often grazes zero, so the plasmon can be many eV wide, and another zero could have counted. Its energy hasn't been tested against measurement."], "values": {"unscreened_plasma_energy_of_free_electrons_eV": 2.92, "least_unscreened_plasma_energy_over_polarisations_eV": 2.78, "polarisation_of_plasmon_and_onset": "along c", "lowest_plasmon_eV": 9.29, "interband_onset_eV": null, "reflectance_percent": {"450 nm": 43, "550 nm": 52, "633 nm": 61, "650 nm": 62}, "permittivity_at_633_nm": {"ε1": -7.0, "ε2": 9.5}, "interband_ε2": {"0.5 eV": 34, "0.75 eV": 41, "1 eV": 51, "1.25 eV": 30, "1.5 eV": 16, "2 eV": 8.9, "3 eV": 6.2, "5 eV": 4.2}, "plasmonic_quality_−ε1/ε2_at_633_nm": 0.74, "colour_CIELAB": {"L*": 79, "a*": 2, "b*": 10, "C*": 11}, "sunlight_absorbed_by_an_opaque_piece_percent": 39, "daylight_through_a_10_nm_film_percent": 46, "width_of_hyperbolic_range_eV": 0.0, "absorption_of_a_small_sphere_in_water_um2_per_um3": {"400 to 700 nm": 36, "700 to 1350 nm": 5.8}, "mean_interband_ε2_from_800_to_2500_nm": 36}, "structure": {"cell": {"a": 8.705, "c": 18.191}, "sites": [["Sr", "3a", 0, 0, 0], ["Ca", "6c", 0, 0, 0.3354], ["Ca", "18f", 0.0039, 0.3416, 0.8885], ["Pd", "18f", 0.0002, 0.3396, 0.0534]], "relaxed_in": "r²SCAN", "starting_structure": "a calculated one from the Alexandria database"}, "ground_state": {"method": "r²SCAN", "program": "dft", "energy_above_hull_meV_per_atom": 65, "magnetic_order": "none"}, "notes_on_the_results": {"notes": ["The free electrons' plasma energy is 2.92 eV (2.8 across c and 3.2 along c). The plasmon is given for light polarised along c, where the crystal conducts best. That polarisation's ε₁ first rises through zero at 0.60 eV, but with an ε₂ of 34 that is too damped to count as a plasmon. The lowest zero that is sharp, or has little loss, is the plasmon at 9.29 eV.", "Up to 8 eV, the mean ε₂ of the transitions between bands has local peaks of 52 at 1.0 eV and 4.5 at 5.8 eV. For light polarised along c, the ε₂ of the transitions between bands is already over 1 at 0.3 eV, the lowest energy that is looked at, so no onset is given. A clear window, in which it stays under 1 just above the plasmon, is looked for only where the plasmon lies under 5 eV.", "At 633 nm, depending on the polarisation, it reflects 64% across c and 55% along c, a contrast of 9 points.", "Between 0.5 and 5 eV, a small sphere of it in water absorbs with its most prominent peak at 4.00 eV, where its cross-section for each volume is 94 μm² per μm³ and ε is −1.7 + 3.3i for the polarisation that absorbs most. The sphere's plasmon needs ε₁ near −3.5 and a small ε₂.", "From 5.13 eV to 5.50 eV, ε₁ is negative for one polarisation and positive for another, and that is the widest of several such stretches. But to count as hyperbolic it has to be larger in size than ε₂ in both, and no such range is 0.05 eV wide. Within that stretch it comes nearest at 5.25 eV, where ε is 0.35 + 3.6i across c and −0.40 + 4.2i along c."]}, "run_times": {"this_property": ["r²SCAN single point with independent-particle optics (15 atoms, 162 k-points, 285 bands, k·p interpolation between the k-points): 1.9 min on 16 vCPUs (Intel Xeon)."]}}